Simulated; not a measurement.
{"formula": "Cr12Al17", "space_group": "I-43m", "property": "Bader charges", "method": {"name": "r²SCAN, with Bader's analysis of the density", "program": "our DFT code", "known_error": "In our tests on over 100 crystals, our DFT code's and VASP's mean charges of an element differed by 0.01 e in the median, and by about 0.3 e at most, in perchlorates, where our DFT code's match a calculation with all the electrons."}, "notes": ["Sites are numbered by element in the order of the structure's list, and are given only where an element's atoms differ by 0.05 e or more.", "A range is over the atoms of one site, which the magnetic order or its distortion makes unlike.", "A Bader charge is not an oxidation state: in a salt it's usually smaller, and in an alloy it also counts how the atoms share the space.", "Our own script averages the atoms' charges, and gives any maximum of the density on a bond between two like atoms of a non-metal or metalloid to those atoms.", "Electrons between the atoms, as in an electride, count as an atom's unless the density has a maximum there.", "The remaining notes are on the crystal's structure and ground state.", "r²SCAN puts the magnetic metals Cr, Fe and Co too low in energy beside many of their compounds, so one that has been made can seem unstable, most of all where that element is among its competing phases.", "r²SCAN can give a metal moments that are too large, or that the real one lacks, and can choose the wrong order.", "r²SCAN's large moments on Cr made several metals' volumes over 5% too large in our tests."], "caution": "The crystal's structure or ground state is in some doubt; see the notes after the results.", "values": {"mean_charges_e": {"Cr": -0.5, "Al": 0.35}, "charges_of_unlike_sites_e": {"Cr": {"from": -0.55, "to": -0.41}, "Al1": 0.81, "Al2": {"from": 0.53, "to": 0.72}, "Al3": {"from": 0.17, "to": 0.31}}, "mean_basin_volumes_Å3": {"Cr": 16.1, "Al": 13.9}}, "structure": {"cell": {"a": 9.51}, "sites": [["Cr", "24g", 0.0875, 0.0875, 0.276], ["Al", "2a", 0, 0, 0], ["Al", "8c", 0.3247, 0.3247, 0.3247], ["Al", "24g", 0.1398, 0.1398, 0.5435]], "relaxed_in": "r²SCAN", "starting_structure": "a calculated one from the Open Quantum Materials Database"}, "ground_state": {"method": "r²SCAN", "program": "our DFT code", "energy_above_hull_meV_per_atom": 220, "magnetic_order": "antiferromagnetic"}, "notes_on_the_results": {"notes": ["The remaining notes are on the crystal's structure and ground state.", "A non-collinear magnetic order, of which none was calculated, is likely to be lower.", "In its magnetic order, a distortion strains the crystal by up to 0.3% and shifts atoms by up to 0.09 Å, which is averaged out in the structure that is given."]}, "run_times": {"this_property": ["Our DFT code, r²SCAN single point with Bader charges (29 atoms, 6×6×6 k-mesh, spin-polarised): 9.4 min on 16 vCPUs (Intel Xeon)."]}}